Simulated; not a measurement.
{"formula": "Sr2MgSi2O7", "space_group": "P-42_1m", "property": "relaxed structure and ground state", "method": {"name": "B3LYP", "program": "dft", "in_general": "The crystal is relaxed with density functional theory in a plane-wave PAW code, using B3LYP, a hybrid functional that was fitted to molecules, with a fifth of exact exchange, with spin. DFT starts from a learned potential's guess (PET-MAD or PET-OMat) where that lies near the starting structure, and from the starting structure too where the guess goes far. A few collinear magnetic orders are tried wherever a moment survives, and the relaxation keeps the starting symmetry unless such an order lowers it. All this is at 0 K, for perfectly ordered crystals, without zero-point energy, spin–orbit coupling, a Hubbard U or long-range dispersion forces. Here r²SCAN relaxes each crystal first and searches its magnetic orders. B3LYP then relaxes it again on a coarser k-mesh, and its energy is corrected to the usual mesh by the change that r²SCAN shows between the two. In HSE06, where we tested it, that leaves an error of about 2 meV per atom in an insulator, and up to 20 in a metal. Where both functionals give a crystal no moments and a gap of over 0.15 eV, and r²SCAN shows that the coarser mesh displaces its structure, that is corrected in the same way."}, "structure": {"cell": {"a": 8.067, "c": 5.222}, "sites": [["Sr", "4e", 0.1664, 0.6664, 0.4919], ["Mg", "2a", 0, 0, 0], ["Si", "4e", 0.3617, 0.8617, 0.0552], ["O", "2c", 0, 0.5, 0.8379], ["O", "4e", 0.3603, 0.8603, 0.7478], ["O", "8f", 0.0799, 0.1905, 0.8058]], "relaxed_in": "B3LYP", "starting_structure": "a measured one from the Crystallography Open Database", "before_relaxation": {"space_group": "P-42_1m", "cell": {"a": 8.011, "c": 5.164}, "sites": [["Sr", "4e", 0.1659, 0.6659, 0.4926], ["Mg", "2a", 0, 0, 0], ["Si", "4e", 0.3647, 0.8647, 0.0542], ["O", "2c", 0, 0.5, 0.842], ["O", "4e", 0.3616, 0.8616, 0.7494], ["O", "8f", 0.0788, 0.1947, 0.8111]]}}, "values": {"volume_Å3_per_atom": 14.16, "density_g_per_cm3": 3.59, "formation_energy_eV_per_atom": -3.265, "band_gap_eV": 6.57, "least_direct_gap_eV": 6.86, "magnetic_order": "none"}, "measured": ["Measured at 293 K: a = 8.011 Å and c = 5.164 Å (Endo et al., Inorganic Chemistry, 2010; COD 4317123). The relaxed volume is 2.5% larger. In the measured cell, the relaxed fractional coordinates put every atom within 0.05 Å of its measured place."], "notes_on_the_results": {"notes": ["Relaxed Sr₂MgSi₂O₇: space group P-42_1m, 24 atoms in the primitive cell, 14.16 Å³ per atom, 3.59 g/cm³", "Neighbours: Sr has 8 O at 2.58 to 2.82 Å. Mg has 4 O at 1.95 Å [MgO₄ tetrahedron, angles 106 to 117°]. Si has 4 O (1 at 1.61, 2 at 1.63 and 1 at 1.67 Å) [SiO₄ tetrahedron, angles 103 to 116°]. O1 has 2 Si at 1.67 Å (141° apart) and 2 Sr at 2.62 Å. O2 has 1 Si at 1.61 Å and 3 Sr (1 at 2.58 and 2 at 2.78 Å). O3 has 1 Si at 1.63 Å, 1 Mg at 1.95 Å and 2 Sr at 2.58 and 2.82 Å. The shortest Mg–Si distance is 3.14 Å, Si–Si 3.15 Å, Sr–Si 3.19 Å, Sr–Sr 3.80 Å and Sr–Mg 3.95 Å.", "Formation energy: −3.265 eV per atom, from fcc Sr (space group Fm-3m), hcp Mg (space group P6_3/mmc), Si (space group Fd-3m) and O₂ molecules.", "Magnetism: no moments.", "r²SCAN had relaxed the crystal to 13.81 Å³ per atom.", "Band gap (B3LYP): 6.57 eV, indirect, from Z to Γ. The least direct gap is 6.86 eV, at Γ. On this structure r²SCAN's gap is 5.14 eV, and its least direct gap is 5.41 eV."]}, "run_times": {"this_calculation": ["r²SCAN single point, 4 runs (24 atoms): from 10 s (8 k-points) to 45 s (175 k-points) on 4 vCPUs, summing to 1.8 min.", "r²SCAN relaxation (24 atoms, 24 k-points, 4 steps): 18 s on 4 vCPUs (AMD EPYC).", "B3LYP relaxation (24 atoms, 8 k-points, 6 steps): 34 s on 16 vCPUs (AMD EPYC).", "r²SCAN single point with band energies (24 atoms, 24 k-points, bands at 39 k-points): 9 s on 16 vCPUs (AMD EPYC).", "r²SCAN single point with band energies (24 atoms, 24 k-points, bands at 6 k-points): 10 s on 4 vCPUs (AMD EPYC).", "B3LYP single point (24 atoms, 16 k-points): 12 s on 16 vCPUs (AMD EPYC).", "Together these used 24 vCPU-minutes."]}}